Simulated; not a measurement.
{"formula": "Cs2Ni3S4", "space_group": "P6_3/mmc", "property": "Seebeck coefficient against doping and temperature", "of": {"carriers": "holes"}, "method": {"name": "Boltzmann equation at a constant relaxation time, on r²SCAN's bands with spin–orbit coupling and without rVV10", "program": "The DFT code and BoltzTraP2 26.3.1", "known_error": "In our only tests with gaps over 1 eV in r²SCAN, on three oxides and TiCoSb, whose gaps reach 2.2 eV, it fell short of all 14 measured coefficients, typically by a third. Our checks add no k-points between the lines that a note describes, so a value can occasionally be off by several times what they show, above all where many bands cross near an edge, as in a supercell."}, "notes": ["Each mass is that of one parabolic band with as many holes and the same conductivity or Seebeck coefficient. Those are of the holes alone, and count the undoped crystal's own among them.", "While one sign of carrier conducts, the coefficient depends on how the relaxation time changes with energy, and not on its length. The second set of values has scattering in proportion to the density of states, which in doped crystals missed measurements by more, nearly always falling short, and sometimes had the wrong sign.", "The highest power factor is sought among the dopings of 10¹⁷ to 10²¹ per cm³ that give the coefficient the carriers' own sign, and leave the Fermi level within 0.5 eV of the gap.", "Doping only moves the Fermi level in the static crystal's bands, which is crude at 10²¹ per cm³. Phonon drag and polarons are left out, and whether the crystal can be so doped or so heated isn't calculated.", "The remaining notes are on the crystal's structure and ground state.", "The gap in r²SCAN+rVV10 is typically 20 to 30% too narrow, by our tests."], "caution": "Some of these results are doubtful; see the notes after them.", "structure": {"cell": {"a": 5.81, "c": 14.951}, "sites": [["Cs", "4f", "1/3", "2/3", 0.0877], ["Ni", "6h", 0.8337, 0.6674, 0.25], ["S", "4e", 0, 0, 0.1548], ["S", "4f", "1/3", "2/3", 0.6548]], "relaxed_in": "r²SCAN+rVV10", "starting_structure": "a calculated one from the Materials Project"}, "values": {"net_doping_per_cm3": [1e+18, 1e+19, 1e+20, 1e+21], "seebeck_coefficient_microvolt_per_K": {"300 K": [683, 485, 287, 97], "600 K": [748, 553, 355, 158], "900 K": [-378, 435, 394, 198]}, "seebeck_coefficient_with_scattering_by_density_of_states_microvolt_per_K": {"300 K": [658, 459, 260, 58], "600 K": [716, 522, 323, 122], "900 K": [-414, 387, 363, 165]}, "seebeck_coefficient_by_axis_microvolt_per_K": {"a": {"300 K": [683, 485, 287, 97], "600 K": [748, 553, 355, 158], "900 K": [-333, 456, 394, 197]}, "c": {"300 K": [899, 701, 503, null], "600 K": [null, null, null, null], "900 K": [null, null, null, null]}}, "conductivity_over_relaxation_time_1e18_per_ohm_m_s": {"300 K": [0.01, 0.099, 0.97, 7.4], "600 K": [0.0048, 0.048, 0.47, 3.8], "900 K": [0.021, 0.031, 0.26, 2.3]}, "conductivity_over_relaxation_time_by_axis_1e18_per_ohm_m_s": {"a": {"300 K": [0.015, 0.15, 1.5, 11], "600 K": [0.0071, 0.071, 0.7, 5.7], "900 K": [0.028, 0.045, 0.39, 3.4]}, "c": {"300 K": [2e-05, 0.00021, 0.0022, null], "600 K": [null, null, null, null], "900 K": [null, null, null, null]}}, "undoped_seebeck_coefficient_microvolt_per_K": {"600 K": -629, "900 K": -510}, "undoped_seebeck_coefficient_with_scattering_by_density_of_states_microvolt_per_K": {"600 K": -656, "900 K": -526}, "undoped_seebeck_coefficient_by_axis_microvolt_per_K": {"a": {"600 K": -563, "900 K": -480}, "c": {"600 K": null, "900 K": null}}, "undoped_conductivity_over_relaxation_time_1e18_per_ohm_m_s": {"600 K": 0.00048, "900 K": 0.026}, "undoped_conductivity_over_relaxation_time_by_axis_1e18_per_ohm_m_s": {"a": {"600 K": 0.00062, "900 K": 0.034}, "c": {"600 K": null, "900 K": null}}, "undoped_carriers_of_each_sign_per_cm3": {"600 K": 2.1e+16, "900 K": 1.5e+18}, "fermi_level_below_the_valence_band_top_eV": {"300 K": [-0.16, -0.1, -0.04, 0.04], "600 K": [-0.38, -0.26, -0.14, -0.01], "900 K": [-0.56, -0.44, -0.26, -0.08]}, "conductivity_mass_in_electron_masses": {"300 K": [2.8, 2.8, 2.9, 3.8], "600 K": [5.9, 5.9, 6.1, 7.4], "900 K": [11, 11, 11, 12]}, "seebeck_mass_in_electron_masses": {"300 K": [4.4, 4.3, 4.3, 3.5], "600 K": [3.7, 3.7, 3.7, 3.3], "900 K": [3.4, 3.4, 3.4, 3.1]}, "highest_power_factor_over_relaxation_time_1e10_W_per_m_K2_s": {"300 K": 10, "600 K": 10, "900 K": 9.0}, "doping_at_that_power_factor_per_cm3": {"300 K": 3e+20, "600 K": 6e+20, "900 K": 1e+21}, "seebeck_coefficient_at_that_power_factor_microvolt_per_K": {"300 K": 183, "600 K": 197, "900 K": 201}, "gap_of_these_bands_eV": 1.13}, "ground_state": {"method": "r²SCAN+rVV10", "program": "dft", "energy_above_hull_meV_per_atom": 0, "magnetic_order": "none"}, "notes_on_the_results": {"notes": ["The undoped crystal's own electrons and holes change the coefficient by 10 μV/K or more up to 10¹⁹ per cm³ at 900 K, and the second set's often at heavier doping and lower temperature too. Those values, of which some even have their sign reversed, hang on the gap, and on giving electrons and holes the same relaxation time. r²SCAN usually makes a gap too narrow.", "The bands have a gap of 1.13 eV, against a gap of 1.13 eV without spin–orbit coupling.", "The sums count the calculated bands' states within 1.2 eV of the band edges, with BoltzTraP2's limit on the Fermi function's argument (fd._FD_XMAX) set to 60. For the second set, our script finds the mean squared velocity at each energy in bins of 0.005 meV, on up to eight randomly shifted k-meshes.", "BoltzTraP2 interpolated the bands from 140 k-points that symmetry leaves distinct, and misses further points near the edges by about 1 meV. The crystal's lattice planes lie up to 15.0 Å apart, so each k-point near a band edge was put on a line of 12 across the zone, at right angles to those planes. As a check, the sums were repeated with lines of half as many, and with a Fourier series that is smoother from one line to the next, each time with other random shifts. That changes the given tables of Seebeck coefficients and conductivities by 5% or less, with a coefficient's size taken as at least 86 μV/K and at most 500. Any that it changes by over 5%, or doesn't give, is null, as is an axis's coefficient wherever its conductivity is. So is any mass or power factor that rests on one, or itself changes by over 10%, or whose best doping isn't settled.", "The undoped values hang on the gap, and the coefficient above all on the assumption that electrons and holes have the same relaxation time. At 600 K they hold only for a perfect crystal, since a real one's defects can outnumber so few carriers. At 300 K so few carriers cross the gap that they aren't given.", "The values without an axis are for grains of all orientations side by side. It can conduct under 5% as well along c as it does at best, so the coefficient there is of little use, and a few carriers of the other sign can set it."]}, "run_times": {"this_property": ["r²SCAN single point, 2 runs (18 atoms): 14 s (32 k-points) and 19 s (147 k-points) on 4 vCPUs (AMD EPYC).", "r²SCAN single point with band energies, 3 runs (18 atoms, 32 k-points): from 10 s (bands at 33 k-points) to 11 s (bands at 42 k-points) on 16 vCPUs (AMD EPYC), summing to 31 s.", "r²SCAN+SOC single point with band energies, 2 runs (18 atoms, 32 k-points): 25 s (bands at 16 k-points) and 55 s (bands at 96 k-points) on 16 vCPUs (AMD EPYC).", "r²SCAN+SOC single point with band energies (18 atoms, 32 k-points, bands at 74 k-points): 39 s on 16 vCPUs (Intel Xeon).", "BoltzTraP2, band interpolation and Boltzmann transport, 3 runs (18 atoms, 24 bands): from 11 s to 18 s (both of those: 140 irreducible k-points) on 4 vCPUs (AMD EPYC), summing to 46 s.", "Together these used 45 vCPU-minutes."]}}